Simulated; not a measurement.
{"material": "amorphous Ga₂Sn₂O₇ on monolayer WSe₂", "family": "amorphous insulators on monolayer channels", "design": {"channel": "WSe2", "host": "Ga", "guest": "Sn", "share": 0.5, "nitrogen": 0}, "what": "one periodic stack of amorphous Ga₂Sn₂O₇ and monolayer WSe₂, with two interfaces", "formula": "Ga24Sn24W12H8O88Se24", "method": "A stack is periodic, with one perfect trigonal prismatic sheet of 12 formula units between the two faces of a film of the insulator. The film was melted and quenched alone by the learned potential PET-MAD, with every mass set to 25 u, and four hydrogens on each face, which extra anions balance (two H₂O in an oxide). Restraints kept it within 21 Å, the anions apart, and each hydrogen on an anion near its face. That potential, with D3's dispersion, laid the sheet on the film and set the stack's height. Then r²SCAN+rVV10 relaxed its atoms for up to about eight steps at Γ, and r²SCAN at one other k-point lined up the sheet and the film's middle by the potentials at their atoms. The insulator's edges are medians over 6 cells of the glass alone, which PET-MAD quenched and r²SCAN relaxed. They are from PBE0 with 1/ε∞ of exact exchange, in one snapshot of PET-MAD's zero-point and 300 K vibrations. The sheet is cut from the 2H crystal, as r²SCAN+rVV10 relaxes that. Its edges are the free sheet's in HSE06, each moved as spin–orbit coupling moves r²SCAN's. The code is our DFT code, but for the crystal, the spin–orbit shifts and the glass's ε∞, which are VASP's.", "check_against_measurements": {"summary": "This method failed its check, against 20 barriers for holes by photoemission on MoS₂ and WS₂ of one or more layers. A change of insulator was 1.31 eV off (root mean square), where 0.5 was allowed and predicting no change gives 1.28. The values were 1.0 eV off, and the worst, one each of TiO₂ and ZnO, 2.5 eV. Three changes of channel on silica were 0.95 eV off, against 0.57. Six conduction edges by internal photoemission were from 0.4 eV too low to 1.4 eV too high. These figures are from before hydrogen was tethered to the anions in the melt. The channel's gap, which the barrier for electrons subtracts, is unchecked, as are the density, the permittivity and the bonds.", "properties": {}}, "caveats": ["The barriers rest on the dipoles of the film's faces, which the potential and the assumed amount of hydrogen set, and the standard errors leave that out. The potential feels no long-range field, and nothing keeps a film unpolarised. So a stack's barriers are for the film's middle, between faces whose own can differ by 2 eV. An insulator that is grown on a sheet may meet it quite differently, and its screening of the sheet's gap isn't included.", "A stack has a gap if r²SCAN gives it over 0.3 eV at its one k-point. The others are averaged in, and the mean is unsound if they are the majority.", "By our own rule, a cell is partly crystallised if its cations' strongest Bragg peak is over half a perfect crystal's. Glassy ones have 0.15 to 0.4 of it, and some lie between.", "The hybrid's gaps of these glasses can miss those of real films by about 2 eV either way. Silica's is 9.9 eV against a measured 8.9 (Afanas'ev and Stesmans, 2000).", "The quick quench leaves defects in some films, such as molecules of water, or silicon with under four anions."], "this_stack": {"electron_barrier_ev": -1.233, "hole_barrier_ev": 2.849, "r2scan_gap_at_one_k_point_ev": 1.119}, "mean_of_all_stacks": {"electron_barrier_ev": -1.832, "hole_barrier_ev": 3.447, "percent_with_a_gap": 56.25}, "partly_crystallised": false, "strongest_bragg_peak_of_the_cations": 0.229, "closest_pair_across_without_hydrogen": {"atoms": "Se–Ga", "angstrom": 2.75}, "hydrogens_on_no_anion": 0, "oxygens_with_two_or_more_hydrogens": 1, "quench_ps": 15.3, "structure_from_learned_potential": {"lattice_angstrom": [[11.424, 0.0, 0.0], [-5.712, 9.894, 0.0], [0.0, 0.0, 25.163]], "sites_fractional": [["W", 0.1684, 0.6764, 0.0638], ["Se", 0.8339, 0.3432, 0.997], ["Se", 0.8343, 0.3428, 0.1295], ["W", 0.3343, 0.0088, 0.0624], ["Se", 0.0014, 0.6753, 0.9978], ["Se", 0.0002, 0.6777, 0.1295], ["W", 0.1674, 0.1765, 0.0621], ["Se", 0.8332, 0.8454, 0.9976], ["Se", 0.8351, 0.845, 0.1289], ["W", 0.3345, 0.511, 0.0627], ["Se", 0.0004, 0.1765, 0.9965], ["Se", 0.002, 0.1775, 0.1289], ["W", 0.5004, 0.843, 0.0635], ["Se", 0.1674, 0.5103, 0.9969], ["Se", 0.1673, 0.5089, 0.1292], ["W", 0.5008, 0.3427, 0.063], ["Se", 0.1672, 0.0092, 0.9959], ["Se", 0.1668, 0.0081, 0.1271], ["W", 0.6676, 0.6774, 0.0634], ["Se", 0.3352, 0.344, 0.9965], ["Se", 0.3341, 0.344, 0.128], ["W", 0.834, 0.0115, 0.0634], ["Se", 0.502, 0.6776, 0.9968], ["Se", 0.5008, 0.6765, 0.1295], ["W", 0.6673, 0.1761, 0.0633], ["Se", 0.334, 0.8416, 0.9969], ["Se", 0.3343, 0.8436, 0.1298], ["W", 0.8336, 0.5091, 0.0637], ["Se", 0.5014, 0.1766, 0.9967], ["Se", 0.4999, 0.1757, 0.129], ["W", 0.0001, 0.8431, 0.0622], ["Se", 0.6674, 0.51, 0.998], ["Se", 0.6669, 0.5098, 0.1295], ["W", 0.0007, 0.3431, 0.0628], ["Se", 0.667, 0.0095, 0.9972], ["Se", 0.6672, 0.0099, 0.1299], ["O", 0.7146, 0.4998, 0.5365], ["O", 0.2305, 0.4459, 0.5877], ["Ga", 0.3601, 0.9115, 0.6901], ["Ga", 0.9667, 0.0097, 0.7633], ["O", 0.2867, 0.477, 0.3816], ["Ga", 0.9391, 0.7311, 0.2551], ["O", 0.9578, 0.2393, 0.5626], ["O", 0.0404, 0.9117, 0.7309], ["O", 0.2923, 0.9337, 0.758], ["O", 0.4172, 0.4231, 0.8322], ["Sn", 0.4771, 0.6045, 0.7801], ["Ga", 0.5254, 0.2221, 0.637], ["Sn", 0.9214, 0.2803, 0.7419], ["O", 0.1474, 0.1068, 0.3382], ["Ga", 0.0635, 0.0554, 0.2697], ["Sn", 0.8835, 0.5363, 0.7658], ["O", 0.837, 0.6952, 0.9103], ["O", 0.9996, 0.7163, 0.5294], ["O", 0.0244, 0.4589, 0.782], ["O", 0.9803, 0.3618, 0.6709], ["O", 0.8094, 0.3788, 0.3563], ["O", 0.4816, 0.4934, 0.268], ["O", 0.0692, 0.9119, 0.4355], ["O", 0.2057, 0.254, 0.4439], ["O", 0.9699, 0.2246, 0.3757], ["Ga", 0.581, 0.6983, 0.6014], ["O", 0.7354, 0.6987, 0.6287], ["Sn", 0.5265, 0.8185, 0.4874], ["O", 0.3456, 0.1477, 0.4606], ["O", 0.5624, 0.7152, 0.3169], ["O", 0.4457, 0.4148, 0.5142], ["O", 0.1597, 0.6443, 0.5771], ["Sn", 0.2103, 0.5996, 0.7499], ["Ga", 0.4048, 0.0494, 0.3054], ["Ga", 0.2161, 0.7925, 0.5286], ["O", 0.2007, 0.8822, 0.6511], ["O", 0.4859, 0.9323, 0.4275], ["O", 0.4156, 0.8711, 0.5367], ["Ga", 0.6343, 0.578, 0.4933], ["O", 0.6617, 0.3966, 0.6439], ["O", 0.7518, 0.1054, 0.7552], ["O", 0.699, 0.0393, 0.3424], ["O", 0.7826, 0.721, 0.2413], ["Sn", 0.0897, 0.4503, 0.5469], ["O", 0.366, 0.6424, 0.4749], ["Sn", 0.7276, 0.337, 0.5073], ["O", 0.1389, 0.3086, 0.8703], ["O", 0.9869, 0.7181, 0.3707], ["O", 0.4434, 0.0297, 0.6294], ["O", 0.1722, 0.7312, 0.4576], ["O", 0.52, 0.2093, 0.8094], ["O", 0.8672, 0.4852, 0.4544], ["O", 0.3578, 0.2171, 0.6242], ["Sn", 0.3376, 0.3585, 0.5794], ["Ga", 0.1122, 0.8339, 0.7741], ["O", 0.52, 0.9616, 0.7263], ["Ga", 0.8769, 0.5865, 0.5736], ["O", 0.2822, 0.9704, 0.3612], ["Sn", 0.1989, 0.0276, 0.6045], ["Sn", 0.6564, 0.916, 0.7018], ["O", 0.3991, 0.1774, 0.2594], ["O", 0.4885, 0.1778, 0.7111], ["Ga", 0.3834, 0.3181, 0.2933], ["Ga", 0.3997, 0.336, 0.4462], ["O", 0.3604, 0.6859, 0.8004], ["Ga", 0.9365, 0.5564, 0.3338], ["O", 0.2166, 0.9578, 0.5342], ["O", 0.5748, 0.4791, 0.4302], ["Sn", 0.4378, 0.0738, 0.4182], ["O", 0.5772, 0.8485, 0.6258], ["O", 0.5991, 0.7052, 0.5287], ["Ga", 0.8281, 0.8744, 0.4317], ["O", 0.4821, 0.5175, 0.6246], ["Sn", 0.926, 0.3595, 0.4134], ["Ga", 0.5527, 0.3874, 0.8062], ["O", 0.7747, 0.3404, 0.7458], ["Sn", 0.6308, 0.3751, 0.3756], ["O", 0.4546, 0.9269, 0.2839], ["O", 0.974, 0.6992, 0.8155], ["O", 0.925, 0.0831, 0.2673], ["Ga", 0.8606, 0.1165, 0.5095], ["O", 0.6844, 0.9858, 0.5263], ["O", 0.7224, 0.111, 0.6412], ["Sn", 0.2222, 0.3104, 0.8015], ["O", 0.731, 0.5071, 0.8215], ["O", 0.4228, 0.3135, 0.3636], ["Sn", 0.3606, 0.5658, 0.3078], ["O", 0.0743, 0.6704, 0.7297], ["O", 0.154, 0.9426, 0.8469], ["O", 0.0674, 0.5215, 0.3703], ["O", 0.0912, 0.4424, 0.4677], ["O", 0.8155, 0.23, 0.4715], ["O", 0.9826, 0.6034, 0.2649], ["Sn", 0.1453, 0.0699, 0.4838], ["O", 0.802, 0.7144, 0.4596], ["Ga", 0.1264, 0.6931, 0.6469], ["O", 0.6021, 0.2602, 0.4441], ["O", 0.2725, 0.4585, 0.747], ["Ga", 0.6544, 0.6274, 0.2908], ["Sn", 0.6284, 0.5326, 0.6779], ["O", 0.9488, 0.6574, 0.6383], ["Ga", 0.8611, 0.0564, 0.3343], ["O", 0.1903, 0.156, 0.2188], ["Sn", 0.2332, 0.61, 0.4198], ["O", 0.3537, 0.7184, 0.3569], ["O", 0.0697, 0.8968, 0.2795], ["O", 0.2288, 0.1521, 0.7765], ["O", 0.2352, 0.349, 0.2937], ["Ga", 0.0888, 0.9176, 0.3596], ["O", 0.5398, 0.1671, 0.3503], ["O", 0.937, 0.0259, 0.4782], ["O", 0.5735, 0.7117, 0.7145], ["O", 0.0065, 0.9545, 0.6182], ["O", 0.647, 0.8348, 0.4253], ["Ga", 0.8635, 0.2691, 0.6177], ["O", 0.8929, 0.4221, 0.568], ["Sn", 0.5489, 0.8657, 0.3592], ["Ga", 0.3627, 0.1178, 0.7672], ["O", 0.2904, 0.6289, 0.2489], ["Sn", 0.9722, 0.6979, 0.4514], ["O", 0.804, 0.6417, 0.7244], ["O", 0.1829, 0.1684, 0.5528], ["O", 0.5204, 0.4571, 0.743], ["O", 0.8394, 0.9364, 0.7072], ["O", 0.6156, 0.2023, 0.5633], ["O", 0.2842, 0.7134, 0.6818], ["Sn", 0.9102, 0.8097, 0.6705], ["O", 0.0293, 0.1949, 0.7669], ["Ga", 0.6179, 0.1591, 0.7506], ["O", 0.6315, 0.7087, 0.8285], ["Sn", 0.1633, 0.277, 0.3688], ["O", 0.9245, 0.9228, 0.8275], ["O", 0.893, 0.9238, 0.3643], ["Sn", 0.8057, 0.7202, 0.8346], ["Sn", 0.5735, 0.0076, 0.5845], ["O", 0.7219, 0.5348, 0.3272], ["H", 0.3212, 0.1492, 0.2344], ["H", 0.3804, 0.8397, 0.2726], ["H", 0.1981, 0.6065, 0.256], ["H", 0.1916, 0.2412, 0.2192], ["H", 0.2118, 0.361, 0.8947], ["H", 0.1371, 0.8757, 0.8739], ["H", 0.8416, 0.6133, 0.9091], ["H", 0.0661, 0.9469, 0.8458]]}, "structure_after_r2scan": {"lattice_angstrom": [[11.424, 0.0, 0.0], [-5.712, 9.894, 0.0], [0.0, 0.0, 25.163]], "sites_fractional": [["W", 0.1389, 0.7074, 0.0729], ["Se", 0.8026, 0.3748, 0.0051], ["Se", 0.8021, 0.3726, 0.1385], ["W", 0.3006, 0.0386, 0.0706], ["Se", 0.9715, 0.7059, 0.0075], ["Se", 0.9699, 0.7094, 0.1378], ["W", 0.1351, 0.2074, 0.0702], ["Se", 0.8013, 0.8744, 0.004], ["Se", 0.8011, 0.8747, 0.1378], ["W", 0.3027, 0.5425, 0.0709], ["Se", 0.9685, 0.2082, 0.0044], ["Se", 0.9696, 0.2075, 0.1375], ["W", 0.4699, 0.8746, 0.0715], ["Se", 0.1356, 0.5418, 0.005], ["Se", 0.1364, 0.5393, 0.1385], ["W", 0.4691, 0.3748, 0.0706], ["Se", 0.134, 0.0393, 0.0038], ["Se", 0.1316, 0.0377, 0.1355], ["W", 0.6366, 0.7077, 0.071], ["Se", 0.3024, 0.3753, 0.0042], ["Se", 0.3025, 0.3763, 0.1359], ["W", 0.8026, 0.0408, 0.071], ["Se", 0.47, 0.7085, 0.0046], ["Se", 0.4703, 0.7078, 0.1377], ["W", 0.6367, 0.2073, 0.0711], ["Se", 0.3021, 0.8723, 0.0051], ["Se", 0.305, 0.876, 0.1386], ["W", 0.8006, 0.5388, 0.0725], ["Se", 0.4687, 0.2066, 0.0046], ["Se", 0.4681, 0.2069, 0.1357], ["W", 0.9659, 0.8736, 0.0705], ["Se", 0.6364, 0.5404, 0.0049], ["Se", 0.6336, 0.5399, 0.1379], ["W", 0.9692, 0.3746, 0.0715], ["Se", 0.6359, 0.0408, 0.0047], ["Se", 0.6369, 0.0412, 0.1378], ["O", 0.7207, 0.4897, 0.5341], ["O", 0.2343, 0.4326, 0.5859], ["Ga", 0.3651, 0.9055, 0.6889], ["Ga", 0.9659, 0.0039, 0.7596], ["O", 0.3025, 0.467, 0.3855], ["Ga", 0.9546, 0.7259, 0.2463], ["O", 0.962, 0.2279, 0.5604], ["O", 0.0425, 0.9059, 0.7289], ["O", 0.2961, 0.9294, 0.7562], ["O", 0.4197, 0.4186, 0.8284], ["Sn", 0.4803, 0.5991, 0.7764], ["Ga", 0.5318, 0.2122, 0.6341], ["Sn", 0.9249, 0.2773, 0.7401], ["O", 0.1602, 0.1001, 0.3371], ["Ga", 0.091, 0.0536, 0.2664], ["Sn", 0.8875, 0.5344, 0.7663], ["O", 0.8319, 0.7103, 0.9121], ["O", 0.0065, 0.7054, 0.527], ["O", 0.0287, 0.4536, 0.781], ["O", 0.982, 0.3521, 0.6682], ["O", 0.8154, 0.3663, 0.3544], ["O", 0.4874, 0.4776, 0.2678], ["O", 0.0766, 0.9011, 0.4331], ["O", 0.211, 0.2411, 0.4425], ["O", 0.9771, 0.2127, 0.374], ["Ga", 0.5857, 0.6872, 0.598], ["O", 0.7402, 0.6895, 0.6263], ["Sn", 0.5344, 0.8088, 0.4844], ["O", 0.3519, 0.1371, 0.4588], ["O", 0.5741, 0.702, 0.3163], ["O", 0.4513, 0.4039, 0.5106], ["O", 0.1685, 0.6363, 0.5752], ["Sn", 0.213, 0.5954, 0.7487], ["Ga", 0.4197, 0.031, 0.3058], ["Ga", 0.2237, 0.7827, 0.5258], ["O", 0.2066, 0.8766, 0.6493], ["O", 0.4988, 0.9233, 0.4252], ["O", 0.4229, 0.8659, 0.5328], ["Ga", 0.641, 0.5668, 0.4896], ["O", 0.6675, 0.3868, 0.6411], ["O", 0.7564, 0.1031, 0.7542], ["O", 0.7148, 0.0258, 0.3378], ["O", 0.7936, 0.7145, 0.2407], ["Sn", 0.0954, 0.4408, 0.5451], ["O", 0.3686, 0.6346, 0.4768], ["Sn", 0.7365, 0.3285, 0.5047], ["O", 0.1376, 0.2995, 0.8647], ["O", 0.9945, 0.7078, 0.3685], ["O", 0.4505, 0.02, 0.627], ["O", 0.1795, 0.7205, 0.4554], ["O", 0.5261, 0.2063, 0.8064], ["O", 0.8763, 0.4752, 0.4523], ["O", 0.3645, 0.2076, 0.621], ["Sn", 0.3436, 0.3481, 0.5758], ["Ga", 0.1157, 0.8317, 0.7734], ["O", 0.5245, 0.9534, 0.7247], ["Ga", 0.8829, 0.5769, 0.5713], ["O", 0.2912, 0.9582, 0.3601], ["Sn", 0.2034, 0.0192, 0.6019], ["Sn", 0.6597, 0.9102, 0.6972], ["O", 0.4415, 0.1713, 0.2624], ["O", 0.4952, 0.1696, 0.7082], ["Ga", 0.3782, 0.2957, 0.2863], ["Ga", 0.4054, 0.3256, 0.442], ["O", 0.3649, 0.6817, 0.7979], ["Ga", 0.9349, 0.5457, 0.3302], ["O", 0.2228, 0.9474, 0.5325], ["O", 0.5812, 0.4671, 0.4263], ["Sn", 0.444, 0.0603, 0.4184], ["O", 0.5788, 0.8361, 0.6219], ["O", 0.6059, 0.6939, 0.5256], ["Ga", 0.8376, 0.8636, 0.4284], ["O", 0.4871, 0.5065, 0.6216], ["Sn", 0.9337, 0.3493, 0.4103], ["Ga", 0.5571, 0.3847, 0.8047], ["O", 0.7802, 0.3396, 0.7444], ["Sn", 0.6329, 0.3576, 0.3717], ["O", 0.4678, 0.9064, 0.2857], ["O", 0.9761, 0.6984, 0.8152], ["O", 0.9506, 0.0793, 0.2632], ["Ga", 0.8671, 0.1058, 0.5065], ["O", 0.6911, 0.9755, 0.524], ["O", 0.7279, 0.0952, 0.6393], ["Sn", 0.2256, 0.3044, 0.7973], ["O", 0.7344, 0.5052, 0.8207], ["O", 0.4278, 0.2973, 0.3585], ["Sn", 0.3729, 0.5548, 0.309], ["O", 0.0777, 0.6665, 0.7302], ["O", 0.1577, 0.9449, 0.8443], ["O", 0.0755, 0.5114, 0.3687], ["O", 0.0976, 0.4303, 0.4665], ["O", 0.8226, 0.22, 0.4689], ["O", 0.9913, 0.5954, 0.2627], ["Sn", 0.1516, 0.0589, 0.481], ["O", 0.8094, 0.7032, 0.457], ["Ga", 0.1331, 0.6882, 0.6434], ["O", 0.6072, 0.2504, 0.4437], ["O", 0.2757, 0.4548, 0.7439], ["Ga", 0.663, 0.6125, 0.2876], ["Sn", 0.6341, 0.5224, 0.6749], ["O", 0.9556, 0.6503, 0.6359], ["Ga", 0.8774, 0.0452, 0.3288], ["O", 0.2445, 0.1887, 0.2303], ["Sn", 0.2406, 0.5972, 0.4187], ["O", 0.3669, 0.7063, 0.3584], ["O", 0.0852, 0.89, 0.2758], ["O", 0.2366, 0.1509, 0.7703], ["O", 0.2388, 0.351, 0.2956], ["Ga", 0.0965, 0.9065, 0.3564], ["O", 0.5515, 0.1489, 0.3523], ["O", 0.9435, 0.0146, 0.4758], ["O", 0.576, 0.7069, 0.7113], ["O", 0.0109, 0.9446, 0.6157], ["O", 0.6563, 0.8232, 0.423], ["Ga", 0.867, 0.2557, 0.6151], ["O", 0.9006, 0.4136, 0.566], ["Sn", 0.5619, 0.8549, 0.3561], ["Ga", 0.3689, 0.1141, 0.7642], ["O", 0.3088, 0.6301, 0.2516], ["Sn", 0.9802, 0.6872, 0.4487], ["O", 0.8086, 0.6332, 0.7212], ["O", 0.1872, 0.1579, 0.5502], ["O", 0.5264, 0.4515, 0.7401], ["O", 0.8415, 0.9293, 0.7031], ["O", 0.6297, 0.1949, 0.5626], ["O", 0.2864, 0.7068, 0.6803], ["Sn", 0.9142, 0.8013, 0.6684], ["O", 0.0334, 0.1899, 0.7617], ["Ga", 0.6238, 0.1559, 0.7505], ["O", 0.6334, 0.7035, 0.8243], ["Sn", 0.1716, 0.2697, 0.3678], ["O", 0.9248, 0.9207, 0.824], ["O", 0.9055, 0.9129, 0.3613], ["Sn", 0.808, 0.7195, 0.8355], ["Sn", 0.5785, 0.9967, 0.5814], ["O", 0.7316, 0.5216, 0.3254], ["H", 0.4243, 0.1564, 0.2243], ["H", 0.3952, 0.8182, 0.2729], ["H", 0.2135, 0.6004, 0.2559], ["H", 0.2147, 0.2509, 0.2189], ["H", 0.207, 0.3497, 0.8908], ["H", 0.1475, 0.8867, 0.8739], ["H", 0.8348, 0.6282, 0.9182], ["H", 0.0703, 0.9489, 0.844]]}, "definitions": "The barrier for holes is the channel's valence edge less the insulator's, and that for electrons is the insulator's conduction edge less the channel's. By our own rule, the glass's valence edge passes over one filled level for every 20 anions, which in oxides usually puts it 0.2 to 0.7 eV under the highest, and with nitrogen can put it further. Its conduction edge passes over up to as many empty levels that are spread over fewer than ten atoms.", "run_times": ["r²SCAN and HSE06 on the channel in our DFT code, 2 runs (3 to 12 atoms): 24 to 45 s each on 16 vCPUs (AMD EPYC, Intel Xeon).", "melt, quench and vibrations of the glass with PET-MAD, 6 runs (121 atoms): 1,995 to 3,324 s each on 4 vCPUs (AMD EPYC).", "r²SCAN relaxation of the glass in our DFT code, 6 runs (121 atoms): 168 to 764 s each on 16 vCPUs (AMD EPYC, Intel Xeon).", "levels of the glass in our DFT code, once with HSE06 and twice with dielectric-dependent PBE0, 6 runs (121 atoms): 390 to 684 s each on 16 vCPUs (AMD EPYC, Intel Xeon).", "melt and quench of the film with PET-MAD, 16 runs (144 atoms): 1,866 to 4,532 s each on 4 vCPUs (AMD EPYC).", "relaxation of the sheet on the film with PET-MAD and D3, 16 runs (180 atoms): 443 to 1,261 s each on 4 vCPUs (AMD EPYC).", "r²SCAN+rVV10 relaxation of the stack in our DFT code, 16 runs (180 atoms): 93 to 167 s each on 16 vCPUs (AMD EPYC, Intel Xeon)."]}